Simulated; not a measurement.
{"formula": "CrCoIr2", "space_group": "Pmm2", "property": "Mössbauer parameters", "of": {"nucleus": "193Ir"}, "method": {"name": "r²SCAN", "program": "dft", "known_error": "These runs use the DFT code's usual PAW data, as the ground state did."}, "notes": ["The hyperfine field rests on the calculated magnetic order, leaves out its orbital and dipolar parts, which can be as large, and isn't given as a value. It has hardly been tested at this nucleus, and may be several times off.", "Spin–orbit coupling is left out, which can move the gradients at and beside Ir. In our tests it moved some heavy elements' by next to nothing, and Bi's in Bi₂Se₃ by over half.", "The gradients are those of the magnetic state, whose order, uneven filling of the orbitals or slight distortion can give a site a gradient or an asymmetry that the structure's symmetry forbids.", "Where the asymmetry is near 1, the signs and Vzz's axis say little.", "The remaining notes are on the crystal's structure and ground state.", "r²SCAN puts the magnetic metals Cr, Fe and Co too low in energy beside many of their compounds, so one that has been made can seem unstable, most of all where that element is among its competing phases.", "r²SCAN can give a metal moments that are too large, or that the real one lacks, and can choose the wrong order."], "caution": "The crystal's structure or ground state is in some doubt; see the notes after the results.", "structure": {"cell": {"a": 2.739, "b": 4.197, "c": 4.525}, "sites": [["Cr", "1a", 0, 0, 0], ["Co", "1b", 0, 0.5, 0.3382], ["Ir", "1c", 0.5, 0, 0.4853], ["Ir", "1d", 0.5, 0.5, 0.8493]], "relaxed_in": "r²SCAN", "starting_structure": "a calculated one from the Open Quantum Materials Database"}, "values": {"sites": {"Ir1": {"isomer_shift_mm_per_s": 0.84, "quadrupole_splitting_mm_per_s": 1.57, "Vzz_1e21_V_per_m2": 9.2, "asymmetry": 0.82, "Vzz_axis": "along c", "contact_hyperfine_field_T": null}, "Ir2": {"isomer_shift_mm_per_s": 0.77, "quadrupole_splitting_mm_per_s": 0.72, "Vzz_1e21_V_per_m2": 4.4, "asymmetry": 0.58, "Vzz_axis": "along c", "contact_hyperfine_field_T": null}}, "mean_isomer_shift_mm_per_s": 0.81}, "ground_state": {"method": "r²SCAN", "program": "dft", "energy_above_hull_meV_per_atom": 113, "magnetic_order": "ferrimagnetic", "kind_of_order_is_decided_in_this_method": false}, "notes_on_the_results": {"notes": ["The parameters are for atoms at rest. Velocities are for the γ ray of 73 keV. The splitting has the sign of eQVzz, for the ground level's tabulated quadrupole moment Q of +751 mb (Stone, IAEA, INDC(NDS)-0833, 2021). A site's number counts its element's sites in the structure's order.", "At Ir1 the calculation gives a contact hyperfine field of +20.2 T, counted as positive along the crystal's net spin moment.", "At Ir2 the calculation gives a contact hyperfine field of +5.6 T, counted as positive along the crystal's net spin moment.", "By Löwdin's projections in the DFT code, Ir1's d orbitals hold 7.97 electrons, and dxy + dx²−y² − (dxz + dyz)/2 − dz² is +0.01, with z along the axis of Vzz; Ir2's d orbitals hold 7.95 electrons, and dxy + dx²−y² − (dxz + dyz)/2 − dz² is −0.06, with z along the axis of Vzz. These counts move charge from anions to cations, so they compare only between sites with like neighbours, and to about 0.03 electron. A positive imbalance makes Vzz more positive, but uneven p orbitals, which aren't counted, often outweigh it.", "The isomer shift is against Ir metal, from the density at the nucleus by a straight line that is fitted to the measured shifts of 7 sites. So few sites make the known error itself unsure, and five of them are complex ions, which we calculated in salts of our own choice.", "The remaining notes are on the crystal's structure and ground state.", "Another structure of this formula, one from OQMD in space group Pmmn, lies 61 meV per atom below the crystal.", "The magnetic order is undecided, since the lowest states are too close to rank with confidence."]}, "run_times": {"this_property": ["r²SCAN single point with electric field gradients (4 atoms, 18,734 k-points, spin-polarised): 4.5 min on 16 vCPUs (Intel Xeon).", "r²SCAN single point with electric field gradients on a coarser k-mesh as a check (4 atoms, 7,280 k-points, spin-polarised): 2.8 min on 16 vCPUs (Intel Xeon).", "r²SCAN single point (4 atoms, 4,096 k-points, spin-polarised): 83 s on 16 vCPUs (Intel Xeon).", "Together these used 2.3 vCPU-hours."]}}